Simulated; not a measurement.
{"formula": "La4Pt6O19", "space_group": "I23", "property": "electric field gradients and quadrupole couplings", "method": {"name": "r²SCAN", "program": "dft", "known_error": "In our tests on 74 crystals, none a known magnet or with a U, 83 quadrupole couplings lay typically 10% from the measured ones, but small ones can be far off, and in four salts with nearly degenerate d orbitals Fe's Mössbauer splittings were mostly 1.6 to 3 times too large."}, "notes": ["The gradients are for atoms at rest. Vzz is the tensor's principal value of largest size. A coupling is the size of eQVzz/h, for the isotope's tabulated quadrupole moment Q (Stone, IAEA, INDC(NDS)-0833, 2021). A site's number counts its element's sites in the structure's order.", "Spin–orbit coupling is left out, which can move the gradients at and beside Pt. In our tests it moved some heavy elements' by next to nothing, and Bi's in Bi₂Se₃ by over half.", "The gradients are those of the magnetic state, whose order, uneven filling of the orbitals or slight distortion can give a site a gradient or an asymmetry that the structure's symmetry forbids. Where it makes a site's atoms differ, the largest is given. An NQR line leaves out the hyperfine field of that order, which would split it.", "The remaining notes are on the crystal's structure and ground state.", "Without a U, r²SCAN can turn an insulating oxide or halide with moments into a metal.", "r²SCAN can give a metal moments that are too large, or that the real one lacks, and can choose the wrong order."], "caution": "Some of these results are doubtful; see the notes after them.", "structure": {"cell": {"a": 9.064}, "sites": [["La", "8c", 0.1595, 0.1595, 0.1595], ["Pt", "12e", 0.1592, 0.5, 0], ["O", "2a", 0, 0, 0], ["O", "12d", 0.342, 0, 0], ["O", "24f", 0.0327, 0.2858, 0.6743]], "relaxed_in": "r²SCAN", "starting_structure": "a calculated one from the Alexandria database"}, "values": {"sites": {"La": {"Vzz_1e21_V_per_m2": 6.03, "asymmetry": 0.0, "Vzz_axis": "along ⟨111⟩ (towards a neighbouring O)", "isotope": "139La", "quadrupole_coupling_size_MHz": 30.0, "highest_NQR_line_MHz": 6.44}, "Pt": {"Vzz_1e21_V_per_m2": null}, "O1": {"Vzz_1e21_V_per_m2": 0.0}, "O2": {"Vzz_1e21_V_per_m2": -11.3, "asymmetry": 0.16, "isotope": "17O", "quadrupole_coupling_size_MHz": 7.0, "highest_NQR_line_MHz": 2.09}, "O3": {"Vzz_1e21_V_per_m2": -10.5, "asymmetry": 0.97, "isotope": "17O", "quadrupole_coupling_size_MHz": 6.48, "highest_NQR_line_MHz": 1.72}}}, "ground_state": {"method": "r²SCAN", "program": "dft", "energy_above_hull_meV_per_atom": 0, "magnetic_order": "ferromagnetic", "kind_of_order_is_decided_in_this_method": false}, "notes_on_the_results": {"notes": ["In 10²¹ V/m², Vzz comes out as +10.9 (asymmetry 0.41) at Pt. That isn't given as a value, since it's what is left of large parts that cancel, on which our codes have disagreed.", "Among the atoms of La, Vzz lies along 4 different directions.", "At O2 and O3, a coarser mesh of k-points may change the gradient by up to a quarter, or by 0.04 × 10²¹ V/m² where it is small.", "Where the asymmetry is near 1, Vzz's sign and axis say little.", "The remaining notes are on the crystal's structure and ground state.", "The ground state's Fermi level lies about 0.2 eV below a gap of about 2.0 eV, with 2 holes between them for every 29 atoms."]}, "run_times": {"this_property": ["r²SCAN single point with electric field gradients, 2 runs (29 atoms, spin-polarised): 33 s (6×6×6 k-mesh) and 44 s (256 k-points) on 16 vCPUs (AMD EPYC)."]}}